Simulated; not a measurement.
{"formula": "Sc3ZrPd4", "space_group": "R-3m", "property": "optical response and colour of a metal", "method": {"name": "r²SCAN", "program": "dft", "known_error": "In our tests on 21 metals, its reflectance near 633 nm missed the measured one by 4 percentage points in the median, but by 19 to 28 in copper, TiN and AuAl₂, and in an earlier test by 38 in VN."}, "notes": ["The spectrum is that of independent particles, without local fields or spin–orbit coupling. The free electrons' damping isn't calculated, but taken as 0.1 eV. The transitions between bands are smeared by 0.1 eV, and their lifetimes, which would smooth peaks and dips, are left out.", "A reflectance is a flat surface's at normal incidence, and the colour is that of its mirror reflection in daylight. They and ε are means over polarisations. The film is free-standing and has that mean ε, and the sunlight is AM1.5G. The sphere is far smaller than the wavelength, and a value for a range is a mean over photon energy. The dip is the lowest clear local minimum from 390 to 750 nm, and its place is only rough.", "The lowest plasmon is taken as the first energy at which ε₁ rises through zero with an ε₂ under 2, or under 5 if that zero is sharp. The strongest peak of energy loss can lie far higher. Over 8 eV ε₁ often grazes zero, so the plasmon can be many eV wide, and another zero could have counted. Its energy hasn't been tested against measurement."], "structure": {"cell": {"a": 4.68, "c": 22.975}, "sites": [["Sc", "3a", 0, 0, 0], ["Sc", "6c", 0, 0, 0.2522], ["Zr", "3b", 0, 0, 0.5], ["Pd", "6c", 0, 0, 0.1282], ["Pd", "6c", 0, 0, 0.3774]], "relaxed_in": "r²SCAN", "starting_structure": "a calculated one from the Alexandria database"}, "values": {"unscreened_plasma_energy_of_free_electrons_eV": 4.99, "least_unscreened_plasma_energy_over_polarisations_eV": 4.67, "polarisation_of_plasmon_and_onset": "none, as they are those of the mean ε", "lowest_plasmon_eV": 10.97, "interband_onset_eV": null, "reflectance_percent": {"450 nm": 23, "550 nm": 45, "633 nm": 59, "650 nm": 61}, "permittivity_at_633_nm": {"ε1": -5.6, "ε2": 6.8}, "dip_in_reflectance": {"wavelength_nm": 440, "reflectance_percent": 22}, "interband_ε2": {"0.5 eV": 51, "0.75 eV": 16, "1 eV": 13, "1.25 eV": 15, "1.5 eV": 11, "2 eV": 6.3, "3 eV": 4.9, "5 eV": 14}, "plasmonic_quality_−ε1/ε2_at_633_nm": 0.82, "colour_CIELAB": {"L*": 72, "a*": 9, "b*": 29, "C*": 30}, "sunlight_absorbed_by_an_opaque_piece_percent": 39, "daylight_through_a_10_nm_film_percent": 58, "width_of_hyperbolic_range_eV": 0.0, "absorption_of_a_small_sphere_in_water_um2_per_um3": {"400 to 700 nm": 28, "700 to 1350 nm": 6.7}, "mean_interband_ε2_from_800_to_2500_nm": 17}, "ground_state": {"method": "r²SCAN", "program": "dft", "energy_above_hull_meV_per_atom": 28, "magnetic_order": "none"}, "notes_on_the_results": {"notes": ["The free electrons' plasma energy is 4.99 eV (5.1 across c and 4.7 along c). The mean ε₁ first rises through zero at 2.42 eV, but with an ε₂ of 4.2 that is too damped to count as a plasmon. With such a loss a zero counts only if its width is under a fifth of its energy, and this one's width is 0.58 eV. The lowest zero that is sharp, or has little loss, is the plasmon at 10.97 eV.", "Up to 8 eV, the mean ε₂ of the transitions between bands has local peaks of 16 at 4.6 eV and 4.6 at 7.5 eV. It is already over 1 at 0.3 eV, the lowest energy that is looked at, so no onset is given. A clear window, in which it stays under 1 just above the plasmon, is looked for only where the plasmon lies under 5 eV.", "At 633 nm, depending on the polarisation, it reflects 58% across c and 61% along c, a contrast of 2 points by the unrounded values.", "Between 0.5 and 5 eV, a small sphere of it in water absorbs with its most prominent peak at 2.28 eV, where its cross-section for each volume is 47 μm² per μm³ and ε is −1.9 + 4.4i for the polarisation that absorbs most. The sphere's plasmon needs ε₁ near −3.5 and a small ε₂."]}, "run_times": {"this_property": ["r²SCAN single point with independent-particle optics (8 atoms, 500 k-points, 143 bands, k·p interpolation between the k-points): 1.8 min on 4 vCPUs (AMD EPYC)."]}}